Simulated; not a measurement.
{"formula": "Cu2ZnSnSe3S", "space_group": "P1", "property": "surface energy and band edges", "of": {"face": "(0 1 0)", "terminations": ["Cu, with Se at 0.45 Å beneath it as cut", "Se, with Zn at 0.80 Å beneath it as cut"]}, "method": {"name": "r²SCAN on a slab", "program": "dft"}, "notes": ["The cut breaks 8.5 Cu–Se (2.42 to 2.43 Å) and 2.8 Zn–Se (2.46 Å) bonds per nm², for the two new faces together.", "The slab's two sides differ, so its energy and stress are their means, and any pair of numbers is in the order of the terminations.", "The slab is bare and stoichiometric. A learned potential (PET-OMat) chose its cut.", "The values leave out spin–orbit coupling.", "The remaining notes are on the crystal's structure and ground state.", "r²SCAN puts Cu's and Ag's filled d levels too high, so such a compound's gap is typically 0.6 to 1.1 eV too narrow, and can close."], "caution": "Some of these results are doubtful; see the notes after them.", "values": {"mean_surface_energy_J_per_m2": null, "ionisation_energy_eV": null, "electron_affinity_eV": null}, "structure": {"cell": {"a": 5.625, "b": 5.627, "c": 6.872, "alpha": 114.05, "beta": 113.9, "gamma": 90.16}, "sites": [["Cu", "1a", 0, 0, 0], ["Cu", "1a", 0.2953, 0.7635, 0.5282], ["Zn", "1a", 0.5277, 0.4827, 0.0084], ["Sn", "1a", 0.7702, 0.2402, 0.5157], ["Se", "1a", 0.1623, 0.6411, 0.7755], ["Se", "1a", 0.3739, 0.373, 0.2542], ["Se", "1a", 0.9134, 0.8537, 0.2547], ["S", "1a", 0.6448, 0.1129, 0.7714]], "relaxed_in": "r²SCAN", "starting_structure": "a calculated one from the Materials Project", "slab": {"atoms": 32, "thickness_A": 20.1, "surface_cell": {"a": 5.62, "b": 6.87, "gamma": 66.1}}}, "ground_state": {"method": "r²SCAN", "program": "dft", "energy_above_hull_meV_per_atom": 16, "magnetic_order": "none"}, "notes_on_the_results": {"notes": ["As cut, the slab seems to have an electric field inside, from a polar cut or from charge that passes between its sides, and it wasn't relaxed. Another termination of this face needn't have one. Such a field tilts a slab's levels, and makes its energy depend on its thickness. So its figures are unreliable, and none is given as a value."], "on_the_method": {"known_error": "None applies, since it gives no value."}}, "run_times": {"this_property": ["The learned potential PET-OMat, first guess at the structure, which DFT may not use (8 atoms): 15 s on 4 vCPUs (AMD EPYC).", "The learned potential PET-OMat, screening and relaxations of candidate slabs, 6 runs (at most 128 atoms): from 37 s (1 face) to 2.5 min (14 faces) on 16 vCPUs, summing to 7.2 min.", "r²SCAN single point, 34 runs: from 22 s (16 atoms, 105 k-points) to 5.3 min (64 atoms, 48 k-points, cell with vacuum) on 16 vCPUs (AMD EPYC), summing to 68 min.", "r²SCAN single point, 8 runs: from 22 s (8 atoms, 150 k-points) to 59 s (24 atoms, 9 k-points, cell with vacuum) on 4 vCPUs (AMD EPYC), summing to 4.7 min.", "r²SCAN relaxation in a fixed cell, 6 runs (cell with vacuum): from 45 s (24 atoms, 16 k-points, 5 steps) to 3.4 min (40 atoms, 36 k-points, 5 steps) on 16 vCPUs (AMD EPYC), summing to 10 min.", "HSE06 single point with band energies, 2 runs (8 atoms, 100 k-points): 54 s (bands at 7 k-points) and 57 s (bands at 2 k-points) on 16 vCPUs (AMD EPYC).", "HSE06 single point, 3 runs: from 3.0 min (8 atoms, 100 k-points) to 11 min (24 atoms, 9 k-points, cell with vacuum) on 16 vCPUs (AMD EPYC), summing to 25 min.", "r²SCAN single point with band energies, 2 runs (8 atoms, bands at 1 k-point): 20 s (100 k-points) and 22 s (5×5×5 k-mesh) on 4 vCPUs (AMD EPYC).", "Together these used 30 vCPU-hours.", "These runs were for 11 cuts of its faces together."]}}